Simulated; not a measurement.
{"title": "On α-PdCl₂(110), one Pd atom takes 2 CH₃CN", "sort": "ligand addition", "process": "A model of a step in thermal atomic layer etching. Materials and reagents are varied systematically, so this pair needn't be a known or workable etch.", "surface": "α-PdCl₂(110). The reacting atom is one of the top Pd atoms, chosen for its low coordination. It starts with 4 Cl as neighbours, of which no Cl is terminal.", "notation": "Each energy is that of its equation's right side less the left, so it's negative where energy is released. What isn't in square brackets is a gas.", "series": [{"series": "On chlorides, heavier halides and chlorinated surfaces, a metal atom takes 2 CH₃CN", "what_changes": "the surface", "here": "α-PdCl₂(110)"}, {"series": "On α-PdCl₂(110), one Pd atom takes 2 of a neutral base", "what_changes": "the ligand", "here": "CH₃CN"}, {"series": "On α-PdCl₂(110), one Pd atom takes one CH₃CN after another", "what_changes": "their number", "here": 2}], "method": {"slab": "The slab was cut from the crystal, at r²SCAN+rVV10's lattice, as a stoichiometric and nonpolar one whose ending the learned potential PET-MAD chose. Both its sides were relaxed in r²SCAN+rVV10 before its lowest atoms were held. For this record DFT relaxed all but the 20 held atoms of the slab's 72 (Pd₂₄Cl₄₈), in a periodic cell of 13.30 by 13.30 Å at 61° (1.55 nm²) that is 30 Å high.", "dft": "Plane-wave PAW DFT in our DFT code, with a cutoff of 570 eV (around which the plane waves fade out), a 2×2 mesh of k-points shifted from Γ by 0.5 and 0.5 of a step, Gaussian smearing of 0.02 eV and a dipole correction. Each gas is one molecule in a box, at the same cutoff. Structures were converged on r²SCAN+rVV10's own forces, to 0.03 eV/Å unless a doubt says otherwise, by our optimiser, in which a learned potential only chooses the next point. Each energy is then a single point with a search for lower electronic states, magnetic ones included. The values in HSE06-D3(BJ), rev-vdW-DF2 and RPBE are such single points on r²SCAN+rVV10's structures, and not those methods' own minima or saddles. RPBE has no dispersion term, so can put a state that dispersion binds, as it does a large adsorbed molecule, far too high.", "search": "Each changed surface was searched with the potential PET-MAD-S 1.6, learned from r²SCAN without spin, with D3(BJ) added, in 144 to 624 relaxations from random starts, short hot dynamics, ligands placed anew and hops of anions. Only forms in which every ligand is whole and bonded to the reacting atom, and no other metal atom has moved by over 1.6 Å, were counted. Those counts include a deeper search, from new starts and with more moves of anions, for the surface with 2 CH₃CN on its Pd atom and the surface without its Pd atom and 2 Cl. The vacancy was also searched without the limit on moves. Molecules' shapes and spins were searched with the learned potential OrbMol-v2. DFT relaxed the lowest one or few of each, and its own lowest is given. A lower form may exist.", "crystal": "The bulk crystal is PdCl₂ in the space group Pnnm, relaxed in r²SCAN+rVV10, with a 6×2×6 mesh of k-points."}, "known_errors": ["This sort of step hasn't been checked against measurements on surfaces.", "A search with twice the effort and another seed led DFT to a form of one of the changed surfaces over 0.1 eV lower in 11 of 46 repeated cases (by up to 1.33 eV). Those repeats were made without any deeper search. On halides, slabs with 1.5 to 2.1 times the atoms changed 12 cases' energies by 0.076 eV on average (2.1% of their mean size), and by at most 0.22. VASP, on the same structures and where it found the same total moments, changed 26 cases' energies by 0.035 eV on average (1.3% of their mean size), and by at most 0.18. A finer k-mesh changed 24 cases' energies by 0.007 eV on average (0.2% of their mean size), and by at most 0.08.", "With two or more ligands on the atom, one search alone can miss a far lower form. ", "Molecules and crystals passed our check of the changes between like cases, against measured or tabulated enthalpies, which include the vibrations that these energies lack. r²SCAN+rVV10's mean errors, with their shares of the enthalpies' mean size, were 0.17 eV (5%) for 19 sublimations of halides, 0.10 eV (9%) for 13 gaseous dimers and adducts, 0.31 eV (33%) for 9 gas reactions that each exchange two to four F for Cl (half of it from InF₃ alone) and 0.33 eV (35%) for 4 reactions that form gaseous acetylacetonates. In the first two groups its values mostly lie above the enthalpies. On r²SCAN+rVV10's structures the four shares were 4, 8, 50 and 52% in HSE06-D3(BJ); 11, 10, 39 and 46% in rev-vdW-DF2; 43, 42, 41 and 53% in RPBE; 4, 5, 35 and 24% in ωB97M-V.", "Energies are electronic ones, extrapolated to no smearing, with no zero-point, thermal or entropy terms and no spin–orbit coupling. They hold for this slab and coverage, and the slab's size wasn't varied for this case.", "These are differences between minima. No barrier was calculated, nor any decomposition of the ligands, and each gas is the one written molecule, though some would condense or form larger ones."], "values": [{"quantity": "energy to take up the last ligand", "definition": "[the surface with 1 CH₃CN on its Pd atom] + CH₃CN → [the surface with 2 CH₃CN on its Pd atom]", "eV": {"r²SCAN+rVV10": -0.74, "HSE06-D3(BJ)": -0.57, "rev-vdW-DF2": -0.61, "RPBE": 0.21}, "agreement": "The 3 methods with dispersion agree on the sign, and span 0.17 eV, or 23% of r²SCAN+rVV10's value. RPBE, without dispersion, has the opposite sign to r²SCAN+rVV10."}, {"quantity": "energy for the atom to leave with its ligands", "definition": "[the surface with 2 CH₃CN on its Pd atom] → [the surface without its Pd atom and 2 Cl] + PdCl₂(CH₃CN)₂", "eV": {"r²SCAN+rVV10": 3.2, "HSE06-D3(BJ)": 3.39, "rev-vdW-DF2": 2.63, "RPBE": 0.11}, "agreement": "The 3 methods with dispersion agree on the sign, and span 0.76 eV, or 24% of r²SCAN+rVV10's value. RPBE, without dispersion, has the same sign as r²SCAN+rVV10."}, {"quantity": "energy for the atom to leave as its plain halide", "definition": "[the starting surface] → [the surface without its Pd atom and 2 Cl] + PdCl₂", "eV": {"r²SCAN+rVV10": 5.25, "HSE06-D3(BJ)": 5.58, "rev-vdW-DF2": 4.62, "RPBE": 2.37}, "agreement": "The 3 methods with dispersion agree on the sign, and span 0.96 eV, or 18% of r²SCAN+rVV10's value. RPBE, without dispersion, has the same sign as r²SCAN+rVV10."}, {"quantity": "energy of the whole removal from this site", "definition": "[the starting surface] + 2 CH₃CN → [the surface without its Pd atom and 2 Cl] + PdCl₂(CH₃CN)₂", "eV": {"r²SCAN+rVV10": 2.39, "HSE06-D3(BJ)": 2.81, "rev-vdW-DF2": 1.9, "RPBE": 0.33}, "agreement": "The 3 methods with dispersion agree on the sign, and span 0.91 eV, or 38% of r²SCAN+rVV10's value. RPBE, without dispersion, has the same sign as r²SCAN+rVV10."}, {"quantity": "energy of the vacancy's healing", "definition": "[the surface without its Pd atom and 2 Cl] → [the surface without its Pd atom and 2 Cl, with its other metal atoms free to change sites]", "eV": {"r²SCAN+rVV10": -1.26, "HSE06-D3(BJ)": -1.17, "rev-vdW-DF2": -1.23, "RPBE": -1.37}, "agreement": "The 3 methods with dispersion agree on the sign, and span 0.09 eV, or 7% of r²SCAN+rVV10's value. RPBE, without dispersion, has the same sign as r²SCAN+rVV10."}, {"quantity": "energy of the whole removal from the bulk crystal", "definition": "[one Pd atom's share of the bulk crystal] + 2 CH₃CN → PdCl₂(CH₃CN)₂", "eV": {"r²SCAN+rVV10": 0.1, "HSE06-D3(BJ)": 0.27, "rev-vdW-DF2": -0.03, "RPBE": -0.57}, "agreement": "The 3 methods with dispersion lie on both sides of zero, and span 0.30 eV. RPBE, without dispersion, has the opposite sign to r²SCAN+rVV10."}], "notes": ["In the search for the surface with 1 CH₃CN on its Pd atom, the learned potential met a form 0.37 eV below its own lowest, in which a ligand was no longer bonded to the reacting atom, and which DFT didn't calculate. That form was passed over, so the state may be metastable.", "In the search for the surface with 2 CH₃CN on its Pd atom, the learned potential met a form 0.24 eV below its own lowest, in which a ligand was no longer bonded to the reacting atom, and which DFT didn't calculate. That form was passed over, so the state may be metastable.", "For PdCl₂, a form whose total moment is 2 μB smaller lies only 0.21 eV higher in r²SCAN+rVV10. The other methods didn't calculate it.", "The energies of leaving and removal are to the vacancy at the atom's own site. Adding the energy of healing gives them once its neighbours have moved."], "states": {"about": "All of these are r²SCAN+rVV10's, unless a key names another method. An atom's number is its place in the cell, and a bonded neighbour is any atom within about 1.3 times the sum of the covalent radii. Atoms' moments are Hirshfeld's. A slab's gap and edges are those of the whole thin slab at its k-points, surface states and underside included, so they aren't the material's own. Those points omit Γ, so they can overstate even the slab's gap, and serve only to compare states. Where a molecule has no bound empty level, its LUMO is a state of its box. The dipole is the whole cell's, and is positive where its positive end is on top. Numbers differ from state to state. Positions are those of the reacting atom, its ligands and their bonded neighbours, or of the atoms around a vacancy, with the vacuum along +z.", "each": [{"state": "the starting surface", "formula": "Pd₂₄Cl₄₈", "bonded_neighbours_Å": {"Pd15": "Cl58 2.31, Cl59 2.31, Cl60 2.31, Cl69 2.31"}, "bonds_that_tie_it_to_the_surface_Å": {"Pd15": [2.31, 2.31, 2.31, 2.31]}, "bader_charges_e": {"Pd15": 0.69}, "gap_eV": {"r²SCAN+rVV10": 1.17, "HSE06-D3(BJ)": 2.55}, "band_edges_from_the_vacuum_eV": {"r²SCAN+rVV10": {"highest_filled": -6.67, "lowest_empty": -5.5}, "HSE06-D3(BJ)": {"highest_filled": -7.51, "lowest_empty": -4.96}}, "dipole_e_Å": 0.0, "positions_Å": "Pd15 13.48 4.01 14.07; Cl58 12.97 1.76 14.23; Cl59 11.26 4.66 14.22; Cl60 13.98 6.27 14.00; Cl69 15.70 3.36 14.00"}, {"state": "the surface with 1 CH₃CN on its Pd atom", "formula": "Pd₂₄C₂H₃NCl₄₈", "other_starts_relaxed_by_dft_lie_higher_by_eV": [0.06], "bonded_neighbours_Å": {"Pd15": "N73 1.98, Cl58 2.30, Cl59 2.33, Cl69 2.33"}, "bonds_that_tie_it_to_the_surface_Å": {"Pd15": [2.3, 2.33, 2.33]}, "ligands'_bonds_to_metal_atoms_Å": ["CH₃CN: N73–Pd15 1.98"], "rise_from_its_starting_place_Å": 1.1, "bader_charges_e": {"Pd15": 0.8, "N73": -1.31, "sum over the ligands": 0.12}, "gap_eV": {"r²SCAN+rVV10": 0.92, "HSE06-D3(BJ)": 2.23}, "dipole_e_Å": 0.67}, {"state": "the surface with 2 CH₃CN on its Pd atom", "formula": "Pd₂₄C₄H₆N₂Cl₄₈", "other_starts_relaxed_by_dft_lie_higher_by_eV": [0.0, 0.04], "bonded_neighbours_Å": {"Pd15": "N79 1.99, N73 1.99, Cl58 2.30, Cl59 2.30"}, "bonds_that_tie_it_to_the_surface_Å": {"Pd15": [2.3, 2.3]}, "ligands'_bonds_to_metal_atoms_Å": ["CH₃CN: N73–Pd15 1.99", "CH₃CN: N79–Pd15 1.99"], "rise_from_its_starting_place_Å": 1.53, "bader_charges_e": {"Pd15": 0.89, "N73": -1.32, "N79": -1.31, "sum over the ligands": 0.23}, "gap_eV": {"r²SCAN+rVV10": 1.09, "HSE06-D3(BJ)": 2.45}, "band_edges_from_the_vacuum_eV": {"r²SCAN+rVV10": {"highest_filled": -5.01, "lowest_empty": -3.91}, "HSE06-D3(BJ)": {"highest_filled": -5.76, "lowest_empty": -3.32}}, "dipole_e_Å": 1.42, "positions_Å": "Pd15 12.86 3.62 15.60; Cl58 12.87 1.74 14.26; Cl59 11.25 4.57 14.25; N73 12.88 5.27 16.71; C74 13.05 6.39 16.93; C75 13.29 7.78 17.16; H76 14.01 8.13 16.41; H77 13.68 7.95 18.16; H78 12.36 8.34 17.02; N79 14.24 2.76 16.74; C80 15.23 2.28 17.06; C81 16.49 1.67 17.40; H82 17.06 2.33 18.05; H83 16.32 0.71 17.89; H84 17.05 1.51 16.47"}, {"state": "CH₃CN", "formula": "C₂H₃N", "bader_charges_e": {"N1": -1.26}}, {"state": "the surface without its Pd atom and 2 Cl", "formula": "Pd₂₃Cl₄₆", "other_starts_relaxed_by_dft_lie_higher_by_eV": [0.06, 0.14, 0.23, 0.41], "bonded_neighbours_Å": {"Cl57": "Pd16 2.24", "Cl66": "Pd21 2.24", "Pd16": "Cl57 2.24, Cl60 2.31, Cl59 2.38, Cl41 2.42", "Pd21": "Cl66 2.24, Cl65 2.31, Cl62 2.38, Cl40 2.42"}, "gap_eV": {"r²SCAN+rVV10": 0.56, "HSE06-D3(BJ)": 1.68}, "dipole_e_Å": -0.51, "positions_Å": "Pd16 12.09 7.14 13.87; Pd21 15.55 1.28 13.87; Cl57 14.22 6.67 14.40; Cl66 16.16 3.37 14.40"}, {"state": "PdCl₂(CH₃CN)₂", "formula": "PdC₄H₆N₂Cl₂", "bonded_neighbours_Å": {"Pd1": "N10 1.94, N4 1.94, Cl3 2.30, Cl2 2.30"}, "bader_charges_e": {"Pd1": 0.86, "Cl2": -0.54, "Cl3": -0.54, "N4": -1.28, "N10": -1.28}, "homo_lumo_gap_eV": {"r²SCAN+rVV10": 2.52, "HSE06-D3(BJ)": 3.91}, "positions_Å": "Pd1 7.96 10.51 9.88; Cl2 7.27 12.23 8.51; Cl3 8.64 8.80 11.24; N4 8.82 11.80 11.05; C5 9.32 12.56 11.74; C6 9.94 13.52 12.61; H7 9.74 13.27 13.65; H8 9.55 14.52 12.40; H9 11.02 13.52 12.45; N10 7.10 9.23 8.70; C11 6.58 8.47 8.01; C12 5.94 7.52 7.14; H13 6.55 7.36 6.25; H14 5.80 6.58 7.66; H15 4.97 7.91 6.83"}, {"state": "PdCl₂", "formula": "PdCl₂", "other_starts_relaxed_by_dft_lie_higher_by_eV": [0.21], "bonded_neighbours_Å": {"Pd1": "Cl2 2.18, Cl3 2.18"}, "bader_charges_e": {"Pd1": 0.68, "Cl3": -0.34}, "moments_muB": {"molecule": 2.0, "Pd1": 1.11, "Cl2": 0.44, "Cl3": 0.44}}, {"state": "the surface without its Pd atom and 2 Cl, with its other metal atoms free to change sites", "formula": "Pd₂₃Cl₄₆", "other_starts_relaxed_by_dft_lie_higher_by_eV": [0.2], "bonded_neighbours_Å": {"Pd7": "Cl54 2.34, Cl42 2.34, Cl66 2.35, Cl57 2.35", "Cl66": "Pd21 2.31, Pd7 2.35", "Cl57": "Pd16 2.31, Pd7 2.35", "Pd21": "Cl66 2.31, Cl40 2.32, Cl62 2.32, Cl65 2.35", "Pd16": "Cl57 2.31, Cl41 2.32, Cl59 2.32, Cl60 2.35"}, "gap_eV": {"r²SCAN+rVV10": 1.15, "HSE06-D3(BJ)": 2.52}, "dipole_e_Å": -0.06}]}, "run_times": ["r²SCAN+rVV10 relaxation in our DFT code, with the learned potential PET-MAD choosing the steps, 13 runs (69 to 84 atoms): 73 to 498 s each on 16 vCPUs (AMD EPYC, Intel Xeon).", "r²SCAN+rVV10 single point in our DFT code, with a search for lower electronic states, 13 runs (69 to 84 atoms): 281 to 1,265 s each on 16 vCPUs (AMD EPYC, Intel Xeon, Intel Xeon 6975P-C).", "search for low forms with the learned potential PET-MAD and D3(BJ), 7 runs (69 to 84 atoms): 975 to 2,567 s each on 16 vCPUs (AMD EPYC, Intel Xeon).", "search for low forms with the learned potential PET-MAD and D3(BJ) (72 atoms): 935 s on 32 vCPUs (AMD EPYC).", "rev-vdW-DF2 single point in our DFT code, with a search for lower electronic states, 5 runs (69 to 84 atoms): 170 to 723 s each on 16 vCPUs (AMD EPYC, Intel Xeon).", "RPBE single point in our DFT code, with a search for lower electronic states, 5 runs (69 to 84 atoms): 154 to 637 s each on 16 vCPUs (AMD EPYC, Intel Xeon, Intel Xeon 6975P-C).", "HSE06-D3(BJ) single point in our DFT code, with a search for lower electronic states, 2 runs (69 to 72 atoms): 30 to 31 s each on one H200.", "HSE06-D3(BJ) single point in our DFT code, with a search for lower electronic states, 3 runs (69 to 84 atoms): 39 to 82 s each on one H100.", "search for a molecule's low forms with the learned potential OrbMol-v2, 3 runs (3 to 15 atoms): 13 to 60 s each on 8 vCPUs (AMD EPYC, Intel Xeon).", "r²SCAN+rVV10 relaxation of a molecule in our DFT code, with the learned potential OrbMol-v2 choosing the steps, 4 runs (3 to 15 atoms): 16 to 96 s each on 16 vCPUs (AMD EPYC, Intel Xeon).", "r²SCAN+rVV10 single point of a molecule in our DFT code, with a search for lower electronic states, 3 runs (3 to 6 atoms): 62 to 174 s each on 8 vCPUs (AMD EPYC, Intel Xeon).", "rev-vdW-DF2 single point of a molecule in our DFT code, with a search for lower electronic states, 2 runs (3 to 6 atoms): 24 to 48 s each on 8 vCPUs (AMD EPYC).", "RPBE single point of a molecule in our DFT code, with a search for lower electronic states, 2 runs (3 to 6 atoms): 12 to 41 s each on 8 vCPUs (AMD EPYC).", "HSE06-D3(BJ) single point of a molecule in our DFT code, with a search for lower electronic states (6 atoms): 26 s on 8 vCPUs (AMD EPYC).", "a run of our DFT code that needed more memory (6 atoms): 226 s on 8 vCPUs (Intel Xeon).", "ωB97M-V single point of a molecule in our DFT code, with a search for lower electronic states (6 atoms): 77 s on 16 vCPUs (AMD EPYC).", "r²SCAN+rVV10 single point of a molecule in our DFT code, with a search for lower electronic states (15 atoms): 109 s on 16 vCPUs (Intel Xeon).", "rev-vdW-DF2 single point of a molecule in our DFT code, with a search for lower electronic states (15 atoms): 63 s on 16 vCPUs (Intel Xeon).", "RPBE single point of a molecule in our DFT code, with a search for lower electronic states (15 atoms): 24 s on 16 vCPUs (AMD EPYC).", "HSE06-D3(BJ) single point of a molecule in our DFT code, with a search for lower electronic states (15 atoms): 16 s on one H100.", "ωB97M-V single point of a molecule in our DFT code, with a search for lower electronic states (15 atoms): 29 s on one H100.", "HSE06-D3(BJ) single point of a molecule in our DFT code, with a search for lower electronic states (3 atoms): 18 s on one H200.", "ωB97M-V single point of a molecule in our DFT code, with a search for lower electronic states (3 atoms): 37 s on one H200.", "r²SCAN+rVV10 single point of the bulk crystal in our DFT code, with a search for lower electronic states (6 atoms): 10 s on 16 vCPUs (AMD EPYC).", "rev-vdW-DF2 single point of the bulk crystal in our DFT code, with a search for lower electronic states (6 atoms): 7 s on 16 vCPUs (AMD EPYC).", "RPBE single point of the bulk crystal in our DFT code, with a search for lower electronic states (6 atoms): 5 s on 16 vCPUs (AMD EPYC).", "HSE06-D3(BJ) single point of the bulk crystal in our DFT code, with a search for lower electronic states (6 atoms): 12 s on one H200."]}